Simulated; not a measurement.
{"formula": "Pt2CrAl", "space_group": "P4/mmm", "property": "Bader charges", "method": {"name": "r²SCAN, with Bader's analysis of the density", "program": "our DFT code", "known_error": "In our tests on over 100 crystals, our DFT code's and VASP's mean charges of an element differed by 0.01 e in the median, and by about 0.3 e at most, in perchlorates, where our DFT code's match a calculation with all the electrons."}, "notes": ["A Bader charge is not an oxidation state: in a salt it's usually smaller, and in an alloy it also counts how the atoms share the space.", "Our own script averages the atoms' charges, and gives any maximum of the density on a bond between two like atoms of a non-metal or metalloid to those atoms.", "Electrons between the atoms, as in an electride, count as an atom's unless the density has a maximum there.", "The values leave out spin–orbit coupling.", "The remaining notes are on the crystal's structure and ground state.", "r²SCAN puts the magnetic metals Cr, Fe and Co too low in energy beside many of their compounds, so one that has been made can seem unstable, most of all where that element is among its competing phases.", "r²SCAN can give a metal moments that are too large, or that the real one lacks, and can choose the wrong order."], "caution": "The crystal's structure or ground state is in some doubt; see the notes after the results.", "values": {"mean_charges_e": {"Pt": -1.48, "Cr": 0.99, "Al": 1.97}, "mean_basin_volumes_Å3": {"Pt": 21.2, "Cr": 10.1, "Al": 5.9}}, "structure": {"cell": {"a": 4, "c": 3.656}, "sites": [["Pt", "2e", 0, 0.5, 0.5], ["Cr", "1a", 0, 0, 0], ["Al", "1c", 0.5, 0.5, 0]], "relaxed_in": "r²SCAN", "starting_structure": "a calculated one from the Alexandria database"}, "ground_state": {"method": "r²SCAN", "program": "our DFT code", "energy_above_hull_meV_per_atom": 61, "magnetic_order": "antiferromagnetic"}, "notes_on_the_results": {"notes": ["The remaining notes are on the crystal's structure and ground state.", "Another structure of this formula, one built by analogy with a form of Pt₂MnAl, in space group I4/mmm, lies 36 meV per atom below the crystal.", "Against the structure on which the magnetic orders were first compared, the lowest one's relaxation strains the crystal by up to 1.7%."]}, "run_times": {"this_property": ["Our DFT code, r²SCAN single point with Bader charges (8 atoms, 2,000 k-points, spin-polarised): 18 s on 16 vCPUs (Intel Xeon)."]}}